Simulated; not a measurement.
{"formula": "Y2CSe", "space_group": "P6_3/mmc", "property": "refractive index and optical absorption", "method": {"name": "r²SCAN by independent particles, moved to HSE06's gap, without excitons, local fields, phonons or spin–orbit coupling", "program": "dft", "known_error": "In our tests on 54 crystals with direct gaps over 1.2 eV, it missed the refractive index measured below the gap by 3% on average, while Abbe numbers were about a quarter too high, and absorption near the edge was often only half the measured."}, "caution": "Some of these results are doubtful; see the notes after them.", "values": {"refractive_index_at_long_wavelengths": 3.3, "electronic_permittivity": 10.9, "refractive_index_at_589_nm": 3.25, "refractive_index_at_589_nm_by_polarisation": {"across c": 3.11, "along c": 3.61}, "birefringence_at_long_wavelengths": 0.33, "birefringence_at_589_nm": 0.5, "abbe_number": null, "onset_of_direct_absorption_at_1_per_μm_eV": 1.01, "onset_above_band_gap_eV": 0.5, "onset_of_direct_absorption_at_10_per_μm_eV": 1.32, "direct_absorption_at_589_nm_per_μm": 19, "efficiency_of_an_ideal_solar_cell_0.5_μm_thick_by_direct_absorption_percent": 10.7}, "structure": {"cell": {"a": 3.766, "c": 13.25}, "sites": [["Y", "4f", "1/3", "2/3", 0.6003], ["C", "2a", 0, 0, 0], ["Se", "2c", "1/3", "2/3", 0.25]], "relaxed_in": "r²SCAN", "starting_structure": "a calculated one from the Open Quantum Materials Database"}, "ground_state": {"method": "r²SCAN", "program": "dft", "energy_above_hull_meV_per_atom": 12, "magnetic_order": "none"}, "notes_on_the_results": {"notes": ["Every transition is moved up by 0.38 eV, which makes the least direct gap 1.01 eV, as in HSE06. The band gap in HSE06 is 0.51 eV, and without phonons nothing is absorbed between the two.", "The transition across r²SCAN's least direct gap, at M, is allowed: its Kane energy 2|p|²/m is 1.53 eV, as a mean over polarisations (2.3 across c and 0.00 along c).", "Some polarisation reaches 1 per μm at 1.01 eV, and at 1.45 eV all of them do, a spread of 0.44 eV. By axis, it is first reached at 1.01 eV across c and 1.45 eV along c.", "Up to 8 eV, the mean ε₂, smoothed by 0.1 eV, has peaks of 12 at 3.0 eV, 9.0 at 5.1 eV and 8.9 at 6.1 eV.", "Light of 589 nm lies above the direct gap, so the index there is the real part of a complex one, which we haven't tested and which can change fast with the wavelength. The mean index rises by 0.0679 from 656 to 486 nm, for an Abbe number of 33.1, which doesn't count, since the crystal absorbs at or near those wavelengths.", "Sunlight (AM1.5G) offers 66.4 mA/cm² above the band gap of 0.51 eV, of which a film 500 nm thick on a mirror, with no reflection at its front, absorbs 47.4 by direct transitions. With only the radiative loss of a perfect absorber with that gap, a film's efficiency would be 10.7%. With so indirect a gap a real film also absorbs with a phonon's help, as silicon does, and could be far more efficient.", "Spin–orbit coupling, which is left out, narrows the band gap by 0.08 eV, and may move the onsets by as much.", "The onsets share the error of HSE06's gap. In our tests on 27 semiconductors to which it gave under 1 eV, HSE06 missed the measured gap by 0.2 eV on average.", "The remaining notes are on the crystal's structure and ground state.", "The crystal lies 12 meV per atom above another structure of this formula, one from Alexandria in space group R-3m.", "In r²SCAN, a gap as narrow as this crystal's is often half the real one, or less."]}, "run_times": {"this_property": ["HSE06 single point with band energies (8 atoms, 98 k-points, bands at 2 k-points): 26 s on 16 vCPUs (AMD EPYC).", "r²SCAN single point with independent-particle optics (8 atoms, 300 k-points, 94 bands, k·p interpolation between the k-points): 43 s on 4 vCPUs (AMD EPYC).", "r²SCAN single point with independent-particle optics (8 atoms, 300 k-points, 1 k-point for the optics, 32 empty bands): 10 s on 4 vCPUs (AMD EPYC).", "Together these used 10 vCPU-minutes."]}}